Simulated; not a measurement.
{"formula": "Ce2Fe12P7", "space_group": "P-6", "property": "Bader charges", "method": {"name": "r²SCAN, with Bader's analysis of the density", "program": "our DFT code", "known_error": "In our tests on over 100 crystals, our DFT code's and VASP's mean charges of an element differed by 0.01 e in the median, and by about 0.3 e at most, in perchlorates, where our DFT code's match a calculation with all the electrons."}, "notes": ["Sites are numbered by element in the order of the structure's list, and are given only where an element's atoms differ by 0.05 e or more.", "A Bader charge is not an oxidation state: in a salt it's usually smaller, and in an alloy it also counts how the atoms share the space.", "Our own script averages the atoms' charges, and gives any maximum of the density on a bond between two like atoms of a non-metal or metalloid to those atoms.", "Electrons between the atoms, as in an electride, count as an atom's unless the density has a maximum there.", "The remaining notes are on the crystal's structure and ground state.", "r²SCAN leaves the 4f electron of trivalent Ce at the Fermi level, which can make an insulator a metal. A partly filled 4f shell has several states in r²SCAN, and a calculation can end in one that is up to 0.1 eV per atom above the lowest. r²SCAN puts the magnetic metals Cr, Fe and Co too low in energy beside many of their compounds, so one that has been made can seem unstable, most of all where that element is among its competing phases.", "r²SCAN can give a metal moments that are too large, or that the real one lacks, and can choose the wrong order."], "caution": "The crystal's structure or ground state is in some doubt; see the notes after the results.", "structure": {"cell": {"a": 8.994, "c": 3.74}, "sites": [["Ce", "1a", 0, 0, 0], ["Ce", "1d", "1/3", "2/3", 0.5], ["Fe", "3j", 0.0888, 0.3937, 0], ["Fe", "3j", 0.3893, 0.2084, 0], ["Fe", "3k", 0.0471, 0.7649, 0.5], ["Fe", "3k", 0.5517, 0.1209, 0.5], ["P", "1e", "2/3", "1/3", 0], ["P", "3j", 0.0781, 0.6425, 0], ["P", "3k", 0.2647, 0.0399, 0.5]], "relaxed_in": "r²SCAN", "starting_structure": "a calculated one from the Materials Project"}, "values": {"mean_charges_e": {"Ce": 1.47, "Fe": 0.29, "P": -0.92}, "charges_of_unlike_sites_e": {"Fe1": 0.23, "Fe2": 0.23, "Fe3": 0.13, "Fe4": 0.58, "P1": -0.88, "P2": -0.91, "P3": -0.94}, "mean_basin_volumes_Å3": {"Ce": 17.0, "Fe": 10.5, "P": 14.6}}, "ground_state": {"method": "r²SCAN", "program": "our DFT code", "energy_above_hull_meV_per_atom": 38, "magnetic_order": "ferrimagnetic", "kind_of_order_is_decided_in_this_method": false}, "notes_on_the_results": {"notes": ["The remaining notes are on the crystal's structure and ground state.", "The magnetic order is undecided, since the lowest states are too close to rank with confidence."]}, "run_times": {"this_property": ["Our DFT code, r²SCAN single point with Bader charges (21 atoms, 468 k-points, spin-polarised): 5.1 min on 16 vCPUs (AMD EPYC)."]}}